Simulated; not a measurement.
{"formula": "Sr2YAgS4", "space_group": "P2/m", "property": "relaxed structure and formation energy", "method": {"name": "r²SCAN", "program": "dft", "known_error": "On compounds other than oxides and halides in our tests, it missed measured formation enthalpies by 0.06 eV per atom and volumes by 1.6% on average. Its competing phases and elements may have used one too. Put on one zero, their energies agreed within 0.13 meV per atom in nine of ten, but about one magnetic run in fifty ended in another state."}, "notes": ["A learned potential took the relaxation's first steps, and DFT finished it. No distortion of lower symmetry was looked for, except any that an order of spins or orbitals brings, so the crystal may be unstable against one.", "The hull is built from a list of measured and predicted phases of these elements, in the same method. Most of those were relaxed by a learned potential and then loosely by DFT, which in a few left the potential's cell as it was.", "In our tests the cohesive energies of 22 transition metals missed by 0.4 eV per atom on average, and a compound carries its elements' errors in proportion.", "A label such as Sr1 counts that element's sites, in the structure's order.", "Our list of phases has no other structure of this formula, so none was compared.", "r²SCAN puts Cu's and Ag's filled d levels too high, so such a compound's gap is typically 0.6 to 1.1 eV too narrow, and can close."], "structure": {"cell": {"a": 7.058, "b": 4.121, "c": 7.118, "beta": 109.71}, "sites": [["Ag", "1a", 0, 0, 0], ["Sr", "1e", 0.5, 0.5, 0], ["Sr", "1g", 0.5, 0, 0.5], ["Y", "1f", 0, 0.5, 0.5], ["S", "2m", 0.2318, 0, 0.7334], ["S", "2n", 0.2303, 0.5, 0.2542]], "relaxed_in": "r²SCAN", "before_relaxation": {"source": "a calculated one from the Alexandria database", "space_group": "P2/m", "cell": {"a": 7.079, "b": 4.13, "c": 7.17, "beta": 110.05}, "sites": [["Ag", "1a", 0, 0, 0], ["Sr", "1e", 0.5, 0.5, 0], ["Sr", "1g", 0.5, 0, 0.5], ["Y", "1f", 0, 0.5, 0.5], ["S", "2m", 0.2332, 0, 0.7319], ["S", "2n", 0.2285, 0.5, 0.2532]]}}, "values": {"formation_energy_eV_per_atom": -1.946, "energy_above_hull_meV_per_atom": 80, "cohesive_energy_eV_per_atom": 4.75, "band_gap_eV": 1.25, "gap_is_direct": false, "least_direct_gap_eV": 1.77, "density_g_per_cm3": 4.26, "volume_Å3_per_atom": 24.36, "magnetic_order": "none", "dimensions_of_bonding": 3, "is_polar": false, "nearest_neighbours_Å": {"Y–S": 2.76, "Ag–S": 2.86, "Sr–S": 2.91}, "neighbours": {"Ag": "6 S (4 at 2.86 and 2 at 2.89 Å) [AgS₆ octahedron, angles 85 to 95°]", "Sr1": "6 S (4 at 3.00 and 2 at 3.04 Å) [SrS₆ octahedron, angles 87 to 93°]", "Sr2": "6 S (2 at 2.91 and 4 at 2.95 Å) [SrS₆ octahedron, angles 86 to 94°]", "Y": "6 S (2 at 2.76 and 4 at 2.80 Å) [YS₆ octahedron, angles 85 to 95°]", "S1": "2 Y at 2.80 Å, 1 Ag at 2.89 Å and 3 Sr (1 at 2.91 and 2 at 3.00 Å)", "S2": "1 Y at 2.76 Å, 2 Ag at 2.86 Å and 3 Sr (2 at 2.95 and 1 at 3.04 Å)"}, "lowest_mixture_of_other_formulas": [{"formula": "SrY2S4", "space_group": "Pnma", "share_of_atoms": 0.35, "formation_energy_eV_per_atom": -2.462, "structure_is_from": "the Materials Project"}, {"formula": "Sr2YAg5S6", "space_group": "C2/m", "share_of_atoms": 0.35, "formation_energy_eV_per_atom": -1.215, "structure_is_by_analogy": true}, {"formula": "SrS", "space_group": "Fm-3m", "share_of_atoms": 0.3, "formation_energy_eV_per_atom": -2.464, "structure_is_from": "the Materials Project"}], "energy_above_that_mixture_meV_per_atom": 80}, "notes_on_the_results": {"notes": ["Through its 6 S, Ag shares edges with 2 Ag, 6 Sr and 4 Y, and corners with 6 Sr. Through its 6 S, Sr1 shares edges with 4 Ag, 6 Sr and 2 Y, and corners with 6 Y. Through its 6 S, Sr2 shares edges with 2 Ag, 6 Sr and 4 Y, and corners with 6 Ag. Through its 6 S, Y shares edges with 4 Ag, 6 Sr and 2 Y, and corners with 6 Sr.", "The formation energy is relative to fcc Ag, fcc Sr (ferromagnetic in r²SCAN, unlike the real metal; the moments lower that metal by about 8 meV per Sr atom), hcp Y (ferromagnetic in r²SCAN, unlike the real metal; the moments lower that metal by about 40 meV per Y atom) and orthorhombic S₈.", "No moments survive from a start with parallel spins.", "The band gap is indirect, from the zone-boundary point k = (0, 0, 0.5) to Γ. The least direct gap lies at a point near k = (0.1, 0, −0.25). Here k is in the reciprocal axes of the conventional cell."]}, "run_times": {"relaxation_and_ground_state": ["The learned potential PET-MAD, first guess at the structure, which DFT may not use (8 atoms): 17 s on 4 vCPUs (AMD EPYC).", "r²SCAN single point, 2 runs (8 atoms): 13 s (54 k-points, spin-polarised) and 23 s (224 k-points) on 4 vCPUs (AMD EPYC).", "r²SCAN relaxation (8 atoms, 54 k-points, 4 steps): 13 s on 4 vCPUs (AMD EPYC).", "r²SCAN single point with band energies, 4 runs (8 atoms, 54 k-points): from 10 s (bands at 11 k-points) to 24 s (bands at 114 k-points) on 4 vCPUs (AMD EPYC), summing to 58 s.", "Together these used 8.3 vCPU-minutes."]}}